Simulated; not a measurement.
{"material": "amorphous SiO₂/largely crystalline HfO₂ with an oxide layer of 75% Dy and 25% Ti", "family": "dipole layers between amorphous silica and largely crystalline hafnia", "design": {"dopant": "Dy", "codopant": "Ti", "share": 25}, "added_cations_1e14_per_cm2": {"Dy": 5.44, "Ti": 1.81}, "method": "Learned potentials made this structure. NEP89 quenched the two films, and PET-MAD relaxed them, and then, with every mass set to 25 u, melted the middle of the stack at 5000 K, held it at 3200 K for 4.5 ps, cooled it to 1400 K in 9 ps and then to 100 K, and relaxed it. r²SCAN in our DFT code at 500 eV (PAW, Γ point, dipole correction) then relaxed it for up to 12 steps, towards 0.12 eV/Å. Atoms tagged 0 stayed where the potentials put them, and those tagged 2 moved as one body. The undoped stacks' and crystalline oxides' values were calculated beforehand in our DFT code, with the same PAW files. A threshold shift is the vacuum step of a blank, which is the same stack with a layer of HfO₂, less this stack's. The learned potential is poor for open 4f shells, so it melted Y in place of Dy, and only the DFT relaxation tells the two apart. There Dy is trivalent, with its 4f electrons held in the core, so their levels are left out of the gap.", "check_against_measurements": "This method missed its check: for six elements, differences between mean shifts were 0.32 V off, where 0.25 was allowed and predicting no change gives 0.44. That supports a large change's direction, and not its size. The other quantities are unchecked. Measured with Dy alone, in other stacks: about −0.25 V from a 1 nm cap, of which an unknown share reached the interface (Van Elshocht et al., Journal of Vacuum Science and Technology B 27, 209, 2009). Measured with Ti alone, in other stacks: about +0.25 V for 1 nm of its oxide (Maeng et al., Applied Physics Letters 96, 082905, 2010).", "limits": "There is no silicon channel, gate metal or fixed charge, and the layer was put at the interface by hand. The potentials have no explicit long-range electrostatics. PET-MAD's energies favour large dipoles more than r²SCAN's do, so it probably exaggerates differences between layers. The slab's free faces can set its gap. The melt's height is fixed by an assumed volume for each oxide, which the added thickness mostly repeats.", "note": "This is one small glass. Its step scatters from glass to glass by 0.6 to 1.2 V, depending on the layer, so only the mean of many is a prediction. A state's shares are as our DFT code divides it among the atoms, and another division would give other shares.", "caution": "Some of these results are doubtful; see the notes after them.", "zero_of_the_shifts": "The blank only adds HfO₂ to HfO₂, which should shift nothing, yet its vacuum step lies 0.26 ± 0.05 V from that of the stack with no layer, for an unknown cause. So the zero of these shifts is unsure by about that much, and those from the blank were mostly more negative than the measured ones. This layer's mean shift is negative from the blank and positive from the stack with no layer, so the calculation doesn't show which way it moves a threshold.", "threshold_shift_of_all_cells_V": {"mean": -0.188, "standard_error": 0.069, "cells": 127, "mean_from_the_stack_with_no_layer": 0.077}, "r2SCAN": {"vacuum_step_hafnia_less_silica_eV": -1.801, "slab_gap_eV": 3.201, "highest_filled_state_shares": {"O": 0.95, "Si": 0.04, "Hf": 0.0, "Dy": 0.01, "Ti": 0.0}, "lowest_empty_state_shares": {"O": 0.21, "Si": 0.01, "Hf": 0.02, "Dy": 0.01, "Ti": 0.76}, "threshold_shift_V": 0.462, "largest_force_left_eV_per_angstrom": 0.167, "dopants": {"Dy": {"effective_coordination_number": 5.52, "oxygen_bond_angstrom": 2.259, "share_of_its_oxygens_on_Si": 0.37, "share_of_its_oxygens_on_Hf": 0.63}, "Ti": {"effective_coordination_number": 4.48, "oxygen_bond_angstrom": 1.884, "share_of_its_oxygens_on_Si": 0.6, "share_of_its_oxygens_on_Hf": 0.5}}, "Si_O_Si_bridges": 40, "oxygens_on_one_Si": 16, "O_O_bonds": 0}, "structure_from_the_learned_potentials": {"cell_angstrom": [10.5, 10.5, 30.0], "elements": "O Si O O O O Si O O O Si O O O Si O O Si O Si O Si O O O Si O Si Si O Si Si O O O O Si O O O O O Si O O O O O Si Si Si Si O O O O O O O O Si O O Si Si Si O O Si O Si O Hf O O O Hf Hf Hf O O O Hf Hf O O O Hf Hf O O Hf O O O O Hf O O Hf Hf Hf O O O O O O Hf O Hf O O O O O Hf O Hf Hf O Hf O Hf O O O O O O Hf O Hf O O O O O Hf Hf O O O O O O O Dy O O O Dy O O Dy O O O Dy Ti O Ti Dy Dy O", "tags": "101011110110010110111010100010111101110000100001001010100100000101101100222222211122122112121111122112221122211121212121212121212211221212111211111111111111111111111", "positions_angstrom": [[4.877, 1.572, 13.416], [9.276, 6.598, 9.166], [1.146, 10.362, 10.584], [2.996, 5.014, 5.45], [6.937, 2.402, 11.462], [7.79, 6.172, 15.156], [9.194, 5.707, 11.987], [9.934, 8.013, 15.272], [1.563, 6.036, 7.18], [8.744, 6.454, 10.66], [0.049, 0.697, 11.501], [9.256, 2.443, 7.734], [2.486, 1.594, 9.174], [9.016, 3.386, 10.614], [8.118, 1.306, 7.623], [8.975, 0.601, 10.936], [5.203, 6.067, 12.849], [5.619, 5.34, 8.721], [3.556, 0.559, 11.485], [2.672, 0.304, 10.155], [1.758, 3.763, 18.41], [3.418, 9.474, 7.704], [3.329, 1.391, 15.848], [8.483, 7.932, 8.648], [7.361, 1.012, 18.241], [4.455, 5.193, 6.152], [5.246, 6.572, 5.79], [1.819, 4.564, 6.517], [4.931, 0.365, 12.307], [4.248, 5.209, 7.81], [8.788, 0.845, 17.478], [0.127, 3.526, 10.588], [9.594, 6.662, 13.219], [7.902, 4.821, 12.422], [0.328, 7.123, 9.113], [5.096, 3.2, 15.514], [10.298, 9.413, 15.94], [0.152, 4.892, 11.636], [0.644, 3.569, 9.021], [4.739, 2.2, 7.867], [10.146, 8.079, 6.739], [4.772, 8.794, 7.128], [8.676, 7.312, 14.472], [6.522, 4.073, 8.201], [7.016, 1.912, 6.589], [3.622, 9.763, 9.306], [6.17, 6.789, 8.248], [6.214, 0.113, 11.299], [5.922, 2.996, 7.11], [5.887, 7.631, 6.875], [7.406, 1.045, 10.645], [8.675, 8.676, 7.223], [0.083, 0.396, 13.04], [8.685, 10.321, 7.271], [0.696, 2.254, 11.367], [0.257, 4.085, 6.414], [2.465, 3.141, 7.038], [6.825, 3.858, 18.654], [2.119, 8.528, 7.557], [7.323, 1.287, 9.038], [10.026, 3.853, 7.867], [3.101, 0.407, 6.971], [5.366, 3.873, 5.85], [4.302, 5.75, 11.492], [0.922, 7.451, 7.619], [8.161, 3.25, 12.045], [3.09, 4.769, 11.829], [9.201, 5.213, 8.268], [4.817, 1.674, 15.056], [5.277, 5.293, 10.282], [3.167, 1.871, 7.718], [7.318, 8.254, 6.385], [9.854, 2.309, 23.021], [8.499, 9.313, 24.482], [3.248, 5.809, 24.491], [8.498, 5.808, 24.483], [9.866, 5.808, 23.014], [7.197, 4.056, 24.12], [9.866, 9.31, 23.012], [7.223, 9.295, 20.074], [9.67, 9.347, 20.883], [3.366, 9.068, 16.558], [1.952, 7.558, 24.121], [7.203, 7.559, 24.112], [1.837, 7.63, 18.938], [8.44, 0.573, 22.531], [6.049, 2.311, 24.549], [8.299, 0.559, 20.449], [8.52, 7.504, 20.438], [3.19, 4.051, 22.54], [6.412, 8.745, 17.189], [1.944, 0.561, 24.128], [7.706, 8.57, 14.133], [4.415, 9.336, 20.855], [1.336, 3.548, 14.777], [0.72, 9.108, 17.214], [3.237, 7.011, 16.046], [0.796, 2.309, 24.551], [5.719, 4.056, 22.736], [5.604, 9.276, 18.904], [0.337, 2.446, 18.974], [4.614, 5.809, 23.019], [0.47, 4.056, 22.738], [6.058, 5.814, 24.541], [1.805, 2.215, 20.47], [1.867, 0.54, 18.474], [3.203, 7.561, 22.537], [5.718, 0.563, 22.736], [4.602, 2.31, 23.028], [9.744, 2.076, 17.029], [3.102, 0.552, 20.374], [1.862, 5.616, 20.321], [6.06, 9.307, 24.542], [4.674, 5.807, 16.823], [5.729, 7.56, 22.725], [9.63, 2.212, 20.678], [7.197, 0.562, 24.12], [4.321, 5.713, 20.824], [4.614, 9.311, 23.02], [6.212, 9.139, 15.29], [3.24, 2.312, 24.509], [0.734, 5.822, 18.677], [8.441, 4.05, 22.532], [2.984, 3.913, 20.343], [0.807, 5.812, 24.545], [7.16, 6.232, 19.961], [3.248, 9.312, 24.493], [9.674, 0.345, 18.815], [0.47, 0.563, 22.737], [3.189, 0.573, 22.542], [0.537, 9.163, 19.236], [0.887, 0.036, 15.395], [1.945, 4.056, 24.127], [8.49, 2.311, 24.5], [4.239, 3.691, 18.751], [0.481, 7.56, 22.728], [9.88, 4.233, 18.854], [8.454, 7.561, 22.527], [3.148, 7.518, 20.439], [5.744, 2.288, 19.141], [9.814, 7.483, 18.88], [0.806, 9.306, 24.544], [9.615, 5.887, 20.969], [3.4, 5.274, 14.833], [8.854, 2.659, 13.338], [2.567, 7.491, 14.036], [8.884, 10.23, 16.278], [10.426, 1.94, 14.556], [4.511, 7.633, 18.946], [4.586, 0.53, 18.824], [5.862, 0.569, 15.573], [8.25, 4.186, 20.302], [1.915, 9.417, 20.666], [6.992, 2.056, 20.655], [5.471, 5.599, 18.808], [5.03, 7.545, 14.907], [4.372, 2.264, 20.859], [4.884, 9.508, 13.252], [1.77, 5.242, 13.438], [2.324, 10.464, 16.702], [3.736, 7.31, 11.409], [4.135, 7.775, 13.148], [5.774, 5.302, 14.871], [2.95, 3.83, 16.407], [1.737, 5.936, 16.896]]}, "structure_after_r2SCAN": {"cell_angstrom": [10.5, 10.5, 30.0], "elements": "O Si O O O O Si O O O Si O O O Si O O Si O Si O Si O O O Si O Si Si O Si Si O O O O Si O O O O O Si O O O O O Si Si Si Si O O O O O O O O Si O O Si Si Si O O Si O Si O Hf O O O Hf Hf Hf O O O Hf Hf O O O Hf Hf O O Hf O O O O Hf O O Hf Hf Hf O O O O O O Hf O Hf O O O O O Hf O Hf Hf O Hf O Hf O O O O O O Hf O Hf O O O O O Hf Hf O O O O O O O Dy O O O Dy O O Dy O O O Dy Ti O Ti Dy Dy O", "tags": "101011110110010110111010100010111101110000100001001010100100000101101100222222211122122112121111122112221122211121212121212121212211221212111211111111111111111111111", "positions_angstrom": [[5.117, 1.522, 13.203], [9.276, 6.598, 9.166], [1.186, 10.25, 10.487], [2.996, 5.014, 5.45], [7.187, 2.259, 11.642], [8.33, 6.218, 15.184], [9.421, 5.599, 11.963], [10.614, 7.896, 15.034], [1.563, 6.036, 7.18], [8.825, 6.335, 10.677], [0.11, 0.537, 11.445], [9.256, 2.443, 7.734], [2.486, 1.594, 9.174], [9.136, 3.319, 10.68], [8.118, 1.306, 7.623], [9.055, 0.486, 10.861], [5.552, 6.118, 12.654], [5.619, 5.34, 8.721], [3.575, 0.488, 11.488], [2.688, 0.29, 10.144], [2.975, 3.604, 18.257], [3.418, 9.474, 7.704], [4.097, 1.456, 15.698], [8.483, 7.932, 8.648], [8.544, 0.776, 17.968], [4.455, 5.193, 6.152], [5.246, 6.572, 5.79], [1.819, 4.564, 6.517], [5.022, 0.275, 12.178], [4.248, 5.209, 7.81], [9.969, 0.636, 17.21], [0.249, 3.425, 10.6], [9.954, 6.582, 13.11], [8.171, 4.708, 12.578], [0.328, 7.123, 9.113], [5.784, 3.254, 15.084], [11.319, 9.263, 15.479], [0.359, 4.781, 11.603], [0.644, 3.569, 9.021], [4.739, 2.2, 7.867], [10.146, 8.079, 6.739], [4.772, 8.794, 7.128], [9.198, 7.318, 14.407], [6.522, 4.073, 8.201], [7.016, 1.912, 6.589], [3.622, 9.763, 9.306], [6.17, 6.789, 8.248], [6.256, 0.058, 11.125], [5.922, 2.996, 7.11], [5.887, 7.631, 6.875], [7.501, 0.996, 10.632], [8.675, 8.676, 7.223], [0.21, 0.141, 12.963], [8.685, 10.321, 7.271], [0.778, 2.106, 11.353], [0.257, 4.085, 6.414], [2.465, 3.141, 7.038], [8.065, 3.591, 18.305], [2.119, 8.528, 7.557], [7.323, 1.287, 9.038], [10.026, 3.853, 7.867], [3.101, 0.407, 6.971], [5.366, 3.873, 5.85], [4.42, 5.694, 11.537], [0.922, 7.451, 7.619], [8.43, 3.118, 12.176], [3.304, 4.638, 11.939], [9.201, 5.213, 8.268], [5.483, 1.708, 14.764], [5.295, 5.268, 10.257], [3.167, 1.871, 7.718], [7.318, 8.254, 6.385], [11.201, 2.018, 22.676], [9.846, 9.022, 24.137], [4.596, 5.518, 24.147], [9.846, 5.517, 24.138], [11.214, 5.516, 22.67], [8.545, 3.765, 23.776], [11.214, 9.019, 22.668], [8.523, 9.022, 19.763], [11.002, 9.071, 20.545], [4.482, 9.156, 16.301], [3.299, 7.267, 23.776], [8.551, 7.268, 23.768], [3.203, 7.393, 18.346], [9.788, 0.282, 22.186], [7.396, 2.02, 24.204], [9.559, 0.295, 20.149], [9.762, 7.256, 20.108], [4.538, 3.76, 22.195], [7.42, 8.772, 16.822], [3.292, 0.27, 23.784], [8.228, 8.552, 13.997], [5.716, 9.094, 20.549], [1.927, 3.468, 14.572], [1.799, 8.909, 16.746], [3.843, 6.984, 16.152], [2.144, 2.018, 24.206], [7.067, 3.765, 22.392], [6.855, 9.089, 18.654], [1.617, 2.163, 18.729], [5.962, 5.518, 22.674], [1.818, 3.765, 22.393], [7.406, 5.523, 24.196], [3.115, 1.962, 20.195], [2.927, 0.322, 18.186], [4.55, 7.27, 22.192], [7.066, 0.272, 22.392], [5.95, 2.019, 22.683], [10.95, 1.868, 16.832], [4.352, 0.301, 20.079], [3.178, 5.494, 20.053], [7.407, 9.016, 24.198], [5.259, 5.596, 16.676], [7.077, 7.269, 22.38], [10.936, 1.892, 20.382], [8.545, 0.271, 23.775], [5.656, 5.433, 20.445], [5.961, 9.02, 22.676], [6.684, 9.137, 15.079], [4.588, 2.021, 24.164], [1.784, 5.523, 18.572], [9.789, 3.759, 22.188], [4.282, 3.715, 20.034], [2.155, 5.521, 24.2], [8.437, 5.966, 19.578], [4.595, 9.021, 24.148], [10.833, 0.004, 18.481], [1.818, 0.272, 22.393], [4.537, 0.282, 22.197], [1.792, 8.911, 18.828], [1.892, -0.104, 14.922], [3.293, 3.765, 23.783], [9.838, 2.02, 24.155], [5.512, 3.448, 18.48], [1.828, 7.268, 22.383], [11.059, 3.904, 18.585], [9.801, 7.27, 22.182], [4.436, 7.247, 20.05], [6.973, 2.047, 18.85], [11.068, 7.269, 18.567], [2.154, 9.015, 24.199], [10.948, 5.624, 20.567], [3.934, 5.409, 14.614], [9.28, 2.558, 13.387], [2.934, 7.656, 14.317], [9.999, 10.194, 15.902], [11.055, 1.794, 14.359], [5.86, 7.404, 18.649], [5.787, 0.308, 18.556], [6.586, 0.63, 15.193], [9.437, 3.922, 19.983], [3.224, 9.076, 20.236], [8.283, 1.82, 20.351], [6.704, 5.336, 18.328], [5.561, 7.46, 14.798], [5.663, 2.006, 20.558], [5.104, 9.452, 13.161], [2.053, 5.328, 13.521], [3.26, 10.394, 16.341], [3.673, 7.182, 11.604], [4.384, 7.716, 13.232], [6.353, 5.356, 14.544], [3.66, 3.808, 16.04], [2.332, 5.664, 16.642]]}, "notes_on_the_results": {"known_limit": "Where our DFT code holds a lanthanide's 4f shell in the core, it uses pslibrary's PAW files with an added f projector. That projector was set by agreement with VASP, so a repeat in VASP isn't wholly independent. "}, "run_times": ["melt and quench of 2 cells with the learned potential PET-MAD, 64 runs (165 atoms): 1,990 to 5,839 s each on 4 vCPUs (AMD EPYC, Intel Xeon).", "r²SCAN relaxation in our DFT code, 128 runs (165 atoms): 114 to 1,464 s each on 16 vCPUs (AMD EPYC, Intel Xeon).", "HSE06 single point in our DFT code, 4 runs (165 atoms): 517 to 882 s each on 16 vCPUs (AMD EPYC)."]}